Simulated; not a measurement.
{"film": "amorphous In–Ga–Zn oxide (In:Ga:Zn = 1:3:6)", "defect": "one H in an oxygen vacancy", "method": "Plane-wave PAW DFT in VASP 6.6.1, with the potentials In_d, Ga_d_GW, Zn, O and H, at 450 eV, in a periodic amorphous cell of about 72 metal atoms, made self-consistent at the one k-point (¼, ¼, ¼). Each run begins with a rough one in PBEsol, which in a charged cell gives a BRMIX warning, as it starts from neutral atoms. Every run is a single point at a structure that r²SCAN relaxed in our DFT code, in a cell that a learned potential had quenched. A defect's structure is a minimum from a search about one site. It needn't be the lowest there, nor its charge the stable one. The cell has one defect for about 100 O, and a uniform background cancels any charge. Its O are matched to the perfect film's by the least movement, which also names any vacant site, and a distance from the defect is from the nearest of that site and its H. r²SCAN and LAK are meta-GGAs, and HSE06 is a screened hybrid. A shift is a core electron's binding energy, as XPS sees it, less its element's mean in the perfect cell. An initial-state shift has no hole, and is that of the depth of r²SCAN's 1s level, for the metals too. A shift with the hole comes from the cost in total energy of taking an electron from one atom's O 1s, In 3d, Ga 2p or Zn 2p shell and out of the cell, while the valence electrons relax, without spin, and the atoms and the other core electrons are held. That cost less the 1s level's depth is set against its mean over eight O, or two atoms of that metal, drawn at random from the perfect cell, and the difference is added to the initial-state shift. A defect's cell is aligned with the perfect one on the levels of the half of the atoms that lie furthest from the defect. The atoms described are any hydroxyl's O, the nearest metal to any H on metal and, where electrons are trapped, the nearby metal or pair of metals whose spheres gain most s electrons in r²SCAN. Beside an H, those must also match the metals that hold the electrons in our DFT code. If that leaves no O or no metal, the most changed one is added, which is that within 4 Å whose 1s level the defect moves most, up or down. In, Ga and Zn count as bonded to O within 2.65, 2.35 and 2.5 Å, and to H within 2.45, 2.2 and 2.25, and H to O within 1.3.", "film's_making": "The film is modelled by 8 cubic, periodic and stoichiometric cells of 154 atoms, with no surface and no hydrogen of their own. A learned potential cooled each from a melt, at 10 K/ps from 1,900 to 700 K, at no pressure. r²SCAN relaxed the cells to zero pressure, though a cube keeps a shear stress of about 1 GPa, and aged them: it put a vacancy (neutral, and +2) or a proton at each O, or a hydride beside each metal atom, relaxed, undid that and relaxed again, and kept any form that was over 0.04 eV lower with no O–O or metal–metal bond. A wider search can still find lower ones. A sputtered or ALD film isn't made so, and its structure may differ.", "known_errors": "An initial-state shift can have the wrong sign beside a defect: in our first 450 or so defects, r²SCAN's hole added 0.4 to 1.0 eV at a hydroxyl, and took 0.3 to 1.0 eV from a metal with trapped electrons, 0.2 ± 0.1 from a hydride's metal and 0.1 ± 0.2 from an O beside a vacancy. Beside a charged defect that was alone, with no free carriers, the shifts would be roughly 0.2 eV higher for each positive charge and lower for each negative one, which can be 100% of them, and that isn't added. The few drawn atoms leave the zero of the shifts with a hole unsure by about 0.04 eV, or 8% of a shift of 0.5 eV. In five defects' cells, a cutoff of 600 eV or four k-points moved r²SCAN's shifts by at most 0.01 eV, or 2% of their mean size. Between gases, such shifts were within about 5% of those of PySCF with all electrons, though each metal had only two or three gases. No larger cell was tried, and no second code has repeated a film.", "lab_check": "Against hydroxyls' measured O 1s shifts in eight crystalline hydroxides and oxyhydroxides, r²SCAN's were 14% (0.16 eV) off on average, mostly too small, which passes our bar of 25%. LAK's and HSE06's were 12% off. In amorphous InGaZnO₄, ZnGa₂O₄ and ZnAl₂O₄, seven separations of O 1s from a metal's line, less the same in that metal's own oxide, were 92% (0.23 eV) off in r²SCAN, which misses that bar, though the sources themselves scatter by 0.1 to 0.3 eV. The shifts of metal–metal bonds in GaSe and InSe had the right sign and were 33% too small, but are too few for a test. No shift at a vacancy or a hydride was checked.", "series": "XPS shifts: single H atoms in oxygen vacancies in amorphous In–Ga–Zn oxide (In:Ga:Zn = 1:3:6)", "cell": {"name": "cell 4, site 108", "atoms_with_no_defect": "In7 Ga21 Zn42 O84", "side_Å": 12.47, "film's_density_g/cm³": 5.44}, "charge": "+1", "hydrogen_is": "H on metal", "metals_about_the_vacant_site_in_the_perfect_film": "InGa2Zn", "atoms_within_4_Å_of_the_defect_or_described_below,_by_their_numbers_in_this_cell,_xyz_in_Å": "the vacant site: 0.09 0.24 -0.11; H 153: 0.00 0.00 0.00; Ga 20: 0.64 -1.49 -0.38; Zn 37: -1.79 0.31 0.07; O 126: 0.94 2.59 -0.91; In 0: 1.33 2.09 1.30; O 73: -0.31 -2.53 0.86; O 97: 2.75 0.99 0.22; O 93: -0.04 -2.07 -1.98; Ga 12: 2.31 1.51 -1.54; O 135: -2.48 -1.32 -0.83; O 82: -2.24 1.85 -1.00; O 103: 2.46 -1.64 -0.67; O 124: -2.32 0.89 1.79; Ga 21: -1.57 -1.25 -2.49; O 114: 1.76 0.36 -2.85; O 122: 0.70 1.13 3.00; Zn 32: -1.06 0.44 3.14; Zn 35: -1.01 3.39 -0.54; O 147: -1.37 0.29 -3.37; O 139: -0.13 3.66 1.41; Zn 54: -2.11 -3.15 -0.03; Zn 64: -1.32 -2.52 2.72", "about_this_form": ["The film doesn't go back once this defect is undone, so its changes include a lasting rearrangement."], "atoms": [{"line": "O 1s of atom 147", "is": "the most changed O within 4 Å", "neighbours_(and_how_many_O_each_metal_has)": "Ga at 1.79 Å (4 O), Zn at 1.93 Å (4 O), Zn at 1.99 Å (4 O)", "from_the_defect_Å": 3.57, "in_the_perfect_film": "Ga at 1.85 Å (4 O), Ga at 1.90 Å (4 O), Zn at 2.00 Å (4 O), Zn at 2.43 Å (5 O)", "moved_from_there_Å": 0.54, "initial-state_shift_in_r²SCAN_eV": -0.6, "of_which_the_change_from_the_perfect_film_eV": -0.92, "shift_with_the_hole_eV": {"r²SCAN": -0.54, "LAK": -0.55, "HSE06": -0.58}}, {"line": "Ga 2p of atom 20", "is": "the nearest metal to an H on metal", "neighbours": "O at 1.83, 1.85 and 1.88 Å; H at 1.66 Å; nearest metal Zn at 3.06 Å", "from_the_defect_Å": 1.66, "in_the_perfect_film": "O at 1.84, 1.87, 1.87 and 1.87 Å; nearest metal Ga at 3.02 Å", "moved_from_there_Å": 0.19, "initial-state_shift_in_r²SCAN_eV": 0.57, "of_which_the_change_from_the_perfect_film_eV": 0.14, "shift_with_the_hole_eV": {"r²SCAN": 0.39, "LAK": 0.38, "HSE06": 0.44}}], "other_atoms_within_4_Å": {"columns": "the atom (and its neighbours), its distance from the defect in Å, its initial-state shift in r²SCAN, and the change in that from the perfect film, in eV", "rows": ["Zn 37 (3 O and 1 H, was 4 O) 1.82 0.69 0.58", "O 126 (InGaZn2) 2.61 -0.37 -0.23", "In 0 (5 O, was 6 O) 2.63 0.39 0.18", "O 73 (GaZn3) 2.69 0.52 -0.12", "O 97 (InGaZn, was InZn2) 2.78 -0.12 0.49", "O 93 (Ga2Zn) 2.87 -0.09 -0.01", "Ga 12 (4 O) 2.92 -0.05 -0.17", "O 135 (InGaZn2) 2.93 0.72 -0.04", "O 82 (Zn4) 2.98 0.11 0.14", "O 103 (In2GaZn) 3.03 0.35 -0.32", "O 124 (GaZn2) 3.06 0.01 0.02", "Ga 21 (4 O) 3.20 -0.11 -0.31", "O 114 (InGaZn) 3.21 -0.20 0.10", "O 122 (InZn2) 3.28 -0.42 0.02", "Zn 32 (4 O) 3.34 -0.28 -0.08", "Zn 35 (5 O) 3.36 -0.29 0.13", "O 139 (InGaZn2) 3.74 0.48 0.02", "Zn 54 (4 O) 3.79 0.69 0.23", "Zn 64 (4 O) 3.94 0.20 -0.03"]}, "initial-state_shifts_in_r²SCAN_of_the_cell's_83_O": {"mean_change_from_the_perfect_film_of_the_12_within_4_Å_eV": -0.07, "greatest_eV": {"here": 0.85, "at_the_same_sites_in_the_perfect_film": 0.88}, "number_over_+0.8_eV": {"here": 2, "at_the_same_sites_in_the_perfect_film": 1}}, "rough_addition_to_the_shifts_beside_the_defect_if_it_were_alone,_with_no_background_or_free_carriers,_as_a_point_charge_in_the_film's_calculated_static_permittivity_eV": 0.23, "mean_seconds_for_one_hole_on_16_vCPUs,_with_the_last_two_starting_from_r²SCAN's_orbitals": {"the start in PBEsol": 232, "r²SCAN": 270, "LAK": 314, "HSE06": 1990}, "run_times": ["r²SCAN ground state, with core levels and field gradients, in VASP, 2 runs (154 atoms): 426 to 477 s each on 16 vCPUs (Intel Xeon).", "single points with a core hole in r²SCAN, then LAK, then HSE06, in VASP, 2 runs (154 atoms): 2,167 to 3,446 s each on 16 vCPUs (AMD EPYC, Intel Xeon).", "LAK ground state, with core levels and field gradients, in VASP (154 atoms): 858 s on 16 vCPUs (AMD EPYC).", "HSE06 ground state, with core levels and field gradients, in VASP (154 atoms): 2,516 s on 16 vCPUs (Intel Xeon)."]}